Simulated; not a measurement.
{"formula": "Cu2CdSiTe2S2", "space_group": "C2", "property": "surface energy and band edges", "of": {"face": "(1 0 0)", "termination": "half a plane of Cu, with Te at 1.23 Å beneath it as cut"}, "method": {"name": "r²SCAN on a slab, with HSE06 for the band edges that are marked so", "program": "dft", "known_error": "In our tests on ten faces, ionisation energies were on average 0.4 eV off in HSE06 and 0.8 in r²SCAN, and up to 1.1 and 1.7 too low (MgO), and seven faces' affinities 0.3 and 0.4 eV off on average, and up to 0.9 and 1.2; the surface energy is untested."}, "notes": ["The cut leaves half of one plane on each side, and a face that ends in a whole plane can have very different values.", "The cut breaks 5.9 Cu–S (2.30 Å) and 5.9 Cu–Te (2.59 Å) bonds per nm², for the two new faces together.", "The slab is bare and stoichiometric. A learned potential (PET-OMat) chose its cut and starting positions, from which r²SCAN relaxed it, with its middle held. A reconstruction may have been missed.", "The values leave out spin–orbit coupling.", "The remaining notes are on the crystal's structure and ground state.", "r²SCAN puts Cu's and Ag's filled d levels too high, so such a compound's gap is typically 0.6 to 1.1 eV too narrow, and can close."], "caution": "Some of these results are doubtful; see the notes after them.", "values": {"surface_energy_J_per_m2": 0.27, "ionisation_energy_eV": 4.65, "electron_affinity_eV": 3.66, "ionisation_energy_hse06_eV": 5.08, "electron_affinity_hse06_eV": 3.46, "gap_at_face_eV": 0.98, "tensile_surface_stress_averaged_over_directions_N_per_m": 0.1, "outer_atoms_move_out_from_slab_middle_A": {"Cu": -1.15}}, "structure": {"cell": {"a": 12.281, "b": 5.805, "c": 5.792, "beta": 115.89}, "sites": [["Cu", "4c", 0.25, 0, 0.3014], ["Cd", "2a", 0, 0.4802, 0], ["Si", "2b", 0, 0.0436, 0.5], ["Te", "4c", 0.1387, 0.7884, 0.8628], ["S", "4c", 0.126, 0.2372, 0.4034]], "relaxed_in": "r²SCAN", "starting_structure": "a calculated one from the Open Quantum Materials Database", "slab": {"atoms": 32, "thickness_A": 22.1, "surface_cell": {"a": 5.8, "b": 5.79, "gamma": 90.0}}}, "ground_state": {"method": "r²SCAN", "program": "dft", "energy_above_hull_meV_per_atom": 58, "magnetic_order": "none"}, "notes_on_the_results": {"notes": ["Relaxing moves Cu atoms by up to 1.2 Å, so the values are of a face that has rearranged, and may no longer end as it was cut."]}, "run_times": {"this_property": ["The learned potential PET-OMat, first guess at the structure, which DFT may not use (8 atoms): 11 s on 4 vCPUs (Intel Xeon).", "The learned potential PET-OMat, screening and relaxations of candidate slabs, 3 runs (at most 128 atoms): from 83 s (1 face) to 4.1 min (15 faces) on 16 vCPUs (AMD EPYC), summing to 7.4 min.", "r²SCAN relaxation in a fixed cell, 8 runs (cell with vacuum): from 25 s (24 atoms, 16 k-points, 6 steps) to 2.6 min (64 atoms, 12 k-points, 8 steps) on 16 vCPUs (AMD EPYC), summing to 10 min.", "r²SCAN single point, 3 runs: from 27 s (24 atoms, 9 k-points, cell with vacuum) to 54 s (24 atoms, 25 k-points, cell with vacuum) on 4 vCPUs, summing to 1.9 min.", "r²SCAN single point, 19 runs: from 14 s (16 atoms, 105 k-points) to 4.5 min (64 atoms, 50 k-points, cell with vacuum) on 16 vCPUs, summing to 24 min.", "r²SCAN single point with band energies, 4 runs (cell with vacuum): from 54 s (32 atoms, 25 k-points, bands at 28 k-points) to 3.0 min (64 atoms, 15 k-points, bands at 22 k-points) on 16 vCPUs (AMD EPYC), summing to 9.5 min.", "r²SCAN single point with band energies, 2 runs (8 atoms, bands at 1 k-point): 10 s (75 k-points) and 17 s (5×5×5 k-mesh) on 4 vCPUs (AMD EPYC).", "HSE06 single point with band energies (8 atoms, 75 k-points, bands at 2 k-points): 38 s on 16 vCPUs (AMD EPYC).", "HSE06 single point, 4 runs (cell with vacuum): from 51 s (24 atoms, 9 k-points) to 3.7 min (48 atoms, 6 k-points) on 16 vCPUs (AMD EPYC), summing to 11 min.", "Together these used 17 vCPU-hours.", "These runs were for 4 cuts of its faces together."]}}